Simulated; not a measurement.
{"film": "amorphous In–Ga–Zn oxide (In:Ga:Zn = 2:1:1)", "defect": "a proton", "series": "Protons in whole cells of amorphous In–Ga–Zn oxides, from film to film", "method": "Plane-wave PAW DFT in our DFT code, at the one k-point (¼, ¼, ¼) and at the film's own fixed lattice. r²SCAN found the structures, with the middle of a smooth cutoff at 330 eV in the searches and then at 540 eV. HSE06, DD-PBE0 and HISS are single points at those structures, at 510 eV. DD-PBE0 has 1/ε∞ = 0.267 of exact exchange, by the film's calculated ε∞, and HISS is a double range-separated hybrid. An even number of electrons was relaxed without spin, and then tested for a lower magnetic state in r²SCAN, but not in the hybrids. \"HSE06, relaxed\" has each structure converged again in HSE06. The search alone was at the k-point (½, ½, ½). A site is named by the metals about its O in the perfect film. The proton was relaxed from three starts on every O, and from more on the lower ones, with no anneal of the film. The hydride was relaxed in holes throughout the cell, and again about the lowest. A minimum or a hop wasn't kept if its atoms that move over 0.5 Å are 20 or more, and form a chain across the cell, and so join their own images. A glass can relax for good when it's disturbed. So at low or limiting minima the defect was undone and the film relaxed, and any gain of over 0.05 eV was added back there, and at each minimum that is nearer to that film than to the first. That test can miss a gain, so a low site may still owe some of its depth to one. It can also find a gain that a form hadn't taken, which puts that form too high. At −1, H was also searched throughout the cell as a hydroxyl beside two electrons that metals trap, mostly by drawing two metals together as the O between them made way. That search was at (¼, ¼, ¼), and passed over any form whose undoing left the glass itself lower. Each such form has its own correction for images. It had no hops, so how fast it arises is unknown. The table's energies are r²SCAN single points at 540 eV on the search's structures. An O's lowest minimum may also be one that the search for hops came upon, and the low sites were searched hardest. The cell's lowest were relaxed again at 540 eV. A linear fit of ours, of the hybrids' energies to interatomic distances, then picked any further minima of charge +1 that a hybrid might put under the lowest, and up to three of those were converged too. One was passed over if it lay in another relaxed film, or if its own or a neighbour's undoing showed a gain in r²SCAN, or by that fit one of over half its depth in a hybrid. No value is the fit's. A formation energy has the Fermi level at the same method's conduction edge, with the atoms at rest, counts O from ½O₂ and H from ½H₂, and has Kumagai and Oba's correction for a charge's images, as the mean over the cell's converged structures at that charge. The level is the Fermi level at which the lowest forms that were found at the two charges tie, wherever they lie in the cell. It's counted from that edge, so one in the gap is negative. Lengths, charges and harmonic wavenumbers are r²SCAN's. In, Ga and Zn count as bonded to O within 2.65, 2.35 and 2.5 Å, and to H within 2.45, 2.2 and 2.25. A bond to O is broken or made if it passes that by 0.15 Å on both sides.", "film's_making": "The film is modelled by 8 cubic, periodic and stoichiometric cells of 171 atoms, with no surface and no hydrogen of their own. A learned potential cooled each from a melt, at 10 K/ps from 1,900 to 700 K, at no pressure. r²SCAN relaxed the cells to zero pressure, though a cube keeps a shear stress of about 1 GPa, and aged them: it put a vacancy (neutral, and +2) or a proton at each O, or a hydride beside each metal atom, relaxed, undid that and relaxed again, and kept any form that was over 0.04 eV lower with no O–O or metal–metal bond. A wider search can still find lower ones. A sputtered or ALD film isn't made so, and its structure may differ.", "known_errors": "In six cells of different compositions, r²SCAN's search for the proton went on with more starts at every O and about 70% more hops, which lowered the lowest site in one, by 0.06 eV. An anneal by a learned potential, of 32 ps at up to 900 K, then led to a deeper site in two, by 0.12 and 0.18 eV (9 and 15% of the long-range barrier), or in all six, by up to 0.5, if changes that span the cell count. None of those cells was of lowered density. Some of a site's depth in a hybrid may be a gain of the film's that r²SCAN lacks. The remaining tests were of defects at single sites in such films. Forms in five compositions were relaxed again in cells eight times as large, in r²SCAN at the lower cutoff and with no new search. Some bare vacancies then gave their electrons to the band, and fell by 0.4 to 1.5 eV (30% of r²SCAN's gap or more), so the small cell can hold forms that a film wouldn't. They were all three neutral ones whose filled level lay within 0.3 eV of the conduction edge, three of 13 from there to 0.7, and seven of nine at +1 within 0.6, but none of 13 deeper forms. With electrons kept at the defect, 39 levels moved by 0.05 eV (root mean square; 4% of that gap), and 81 formation energies by 0.06, but 20 others, in which more than five atoms move over 0.5 Å, by 0.18 (15%). At the same structures, 16 r²SCAN levels differed in VASP by 0.04 eV, and 40 formation energies by 0.07 (root mean squares; 3 and 5% of the gap). From each method's conduction edge, 29 levels lay on average 0.57 eV higher in r²SCAN than in the RPA with G₀W₀'s edge, and 0.40 higher in HSE06 (19 and 14% of G₀W₀'s gap). DD-PBE0's and HISS's differed from the RPA's by 2 and 5% of it (root mean squares), though their gaps are 17% wider. Those tests were made before the hydroxyl was searched at −1. With about twice the starts its energy stayed within 0.05 eV at 17 of 24 sites, fell at six, by up to 0.3 eV (about 25% of r²SCAN's gap), and rose at one, by 0.4. A site then also starts from the whole cell's other minima, which lowered about one in eight, by a median of 0.3 eV and up to 1.2. Others may be missed by as much. In cells eight times as large, 20 forms with two electrons trapped beside one H were relaxed again too. Five of the nine whose filled level lay over r²SCAN's conduction edge or within 0.3 eV of it gave them to the band, but none of 11 deeper ones. With their electrons kept, their levels moved by 0.05 eV (root mean square; 3% of r²SCAN's gap). With the hydroxyl, 13 r²SCAN levels differed in VASP by 0.02 eV (2% of the gap), and 11 lay on average 0.57 eV over the RPA's, HSE06's 0.36 over, DD-PBE0's 0.04 under and HISS's 0.06 over (19, 12, 1 and 2% of G₀W₀'s gap). The correction for images puts its whole charge at the H, which by a model of two point charges lowers its level by about 0.02 eV.", "lab_check": "We found no measured thermodynamic level or formation energy of this defect in an amorphous film, so those and their trends with composition are unchecked. r²SCAN and HSE06 make H a shallow donor in crystalline ZnO, In₂O₃ and β-Ga₂O₃, as H or muonium is observed to be, while DD-PBE0 and HISS put its (+1/−1) level 0.3 eV under β-Ga₂O₃'s conduction edge. In dense amorphous InGaZnO₄ each method makes the lowest H⁺ stabler than the lowest H⁻ up to the conduction edge, in all eight cells, and in HSE06 no neutral atom was stable at any of 58 sites, as measured carriers and muons imply. A hydroxyl beside two trapped electrons, which was searched after that check, is stabler than the cell's lowest H⁺ at the edge in one of them in DD-PBE0 and HISS, and in none in r²SCAN or HSE06. With no bar set, H⁻'s filled level there (at the 50 or so sites where it stood out from the valence band) was on average 27% shallower in HSE06 than a measured state that grows with H but may be OH's, and 3 to 6% deeper in HISS and DD-PBE0. Five of hydrogen's harmonic wavenumbers in crystalline ZnO and In₂O₃ were 5.3% from measured ones in r²SCAN (root mean square, with the stretches' anharmonicity taken out), which just misses our bar of 5%. HSE06's gap of amorphous InGaZnO₄ is 21% under measured ones, and DD-PBE0's and HISS's are 8 to 9% over.", "cell": {"name": "cell 2", "atoms": "In36 Ga18 Zn18 O99", "side_Å": 13.01, "film's_density_g/cm³": 6.1, "defects_per_cm³": "5e+20"}, "table_in_r²SCAN": {"columns": "the O and its metals; and at its lowest minimum, H's distances to that O and to the next in Å, the furthest move of an atom of the film in Å, and the energy. Energies are in eV, over the table's lowest.", "rows": ["72 In3Zn 1.020 1.61 0.7 0.53", "73 In3 1.016 1.65 0.7 0.42", "74 In2Ga 0.981 2.10 0.5 0.85", "75 GaZn2 1.012 1.74 0.3 0.29", "76 In3 0.978 2.00 0.2 0.45", "77 In2GaZn 0.987 1.82 0.9 1.05", "78 In2GaZn 1.029 1.53 0.4 0.71", "79 In2GaZn 0.999 1.71 0.8 1.15", "80 In2Zn 1.030 1.58 0.7 0.57", "81 InZn3 1.003 1.69 0.7 0.42", "82 In3Ga 0.980 2.11 0.7 1.15", "83 InGa2Zn 1.002 1.74 1.0 1.47", "84 In2Zn2 0.981 1.92 0.4 0.72", "85 In2Zn 1.004 1.68 0.4 0.60", "86 In3Zn 0.989 1.83 0.4 0.26", "87 InGaZn 1.033 1.49 1.2 0.48", "88 In2Ga 1.019 1.62 0.5 1.14", "89 InGa2 1.034 1.48 1.0 0.51", "90 In3Ga 0.997 1.79 0.6 1.15", "91 In3 0.977 1.93 0.2 0.74", "92 In3Ga 1.011 1.57 0.4 1.07", "93 GaZn2 0.968 2.61 1.0 0.26", "94 InGaZn 0.979 2.53 0.5 1.02", "95 In2Zn2 1.000 1.83 1.4 0.88", "96 In2GaZn 0.969 2.08 0.9 1.01", "97 InGaZn2 1.008 1.50 0.5 0.40", "98 In2Zn 0.967 2.43 0.2 0.43", "99 In3Ga 1.020 1.56 0.6 0.44", "100 In3Zn 1.000 1.74 0.6 0.37", "101 InGaZn 0.974 2.19 1.0 1.08", "102 In2Zn 0.973 2.35 0.2 0.61", "103 InGaZn 0.991 1.99 0.6 0.97", "104 In3Zn 0.981 2.01 0.6 0.74", "105 InGaZn 0.976 2.31 0.4 0.80", "106 InGaZn 0.968 2.43 1.0 0.65", "107 In3Zn 1.010 1.62 0.3 1.28", "108 In2GaZn 1.074 1.42 0.6 1.79", "109 In3Zn 0.973 2.22 0.9 0.66", "110 In2GaZn 0.988 1.80 0.5 0.73", "111 In2Zn 1.039 1.49 0.4 0.02", "112 InGaZn2 0.977 2.23 0.6 1.12", "114 In3Ga 0.986 1.80 1.1 0.37", "115 In2GaZn 0.990 1.78 0.5 1.09", "116 InGaZn 0.989 1.79 0.5 0.50", "117 InGaZn 1.018 1.65 0.6 0.51", "118 In3Ga 0.967 2.22 0.4 0.39", "119 In4 1.013 1.56 0.6 0.62", "120 Ga2Zn2 1.011 1.57 0.5 0.90", "121 In3Ga 0.997 1.61 0.3 0.70", "122 InGaZn 0.986 1.78 1.1 0.29", "123 In2Zn 0.970 2.35 0.4 0.53", "124 In2Zn 1.088 1.36 1.1 0.56", "125 In3Ga 1.048 1.47 0.4 1.45", "126 In2GaZn 0.969 2.29 1.1 0.50", "127 Ga3 1.031 1.57 0.5 0.85", "128 In3Ga 0.998 1.66 0.5 1.40", "129 In2Zn2 0.970 2.19 0.7 0.68", "130 In2Zn2 0.984 1.76 1.0 0.66", "131 In2GaZn 1.016 1.59 0.7 0.98", "132 In2Ga2 0.973 1.87 1.1 1.57", "133 In3Zn 0.982 1.86 0.4 1.25", "134 In3Zn 1.001 1.62 1.1 0.83", "135 InGa2 1.015 1.70 1.0 0.98", "136 InGaZn 0.984 1.93 0.2 0.04", "137 In3Ga 0.980 1.94 0.7 0.69", "138 InGa2Zn 1.004 1.61 0.8 0.31", "139 InGa2Zn 1.080 1.39 0.7 0.96", "140 InGaZn 0.975 2.29 0.6 0.85", "141 In3Zn 0.989 1.83 0.7 0.77", "142 In3Zn 1.012 1.68 0.8 0.76", "143 In2GaZn 0.986 1.93 0.2 0.97", "144 In2Zn 1.039 1.47 0.4 0.00", "145 InGa2 0.985 2.00 0.2 1.10", "146 In2Ga2 1.015 1.62 0.8 1.16", "147 In2Ga 0.974 1.91 0.3 0.89", "148 In2GaZn 0.983 2.04 0.4 1.58", "149 InGa2 0.993 1.91 0.8 0.60", "150 In3Zn 0.981 1.85 1.6 0.50", "151 In3Zn 0.963 2.72 1.0 0.43", "152 InGa2 0.971 2.40 0.4 1.31", "153 In2Zn2 0.973 2.33 1.4 0.46", "154 In4 0.987 1.81 0.6 0.93", "155 In2GaZn 0.987 1.91 0.6 0.85", "156 In2GaZn 0.987 1.98 0.6 2.00", "157 InGaZn 1.019 1.63 0.6 0.47", "159 In2Ga 0.997 1.65 0.8 0.66", "160 InGaZn 0.992 1.82 0.3 0.02", "161 In3 0.972 2.87 0.2 0.33", "162 In2Ga 0.978 2.24 0.4 0.76", "163 InGa2 1.052 1.43 0.3 0.12", "164 InZn2 1.000 1.73 1.4 0.15", "165 In3Ga 1.006 1.58 1.0 0.40", "166 In2Ga 0.987 1.92 0.3 1.26", "167 In2GaZn 0.968 2.50 0.4 1.41", "168 In2Ga 0.978 2.07 1.1 0.70", "169 In3Zn 0.974 2.56 1.6 1.26", "170 In3Ga 0.980 1.89 0.7 1.06"], "mean_eV": 0.77, "standard_deviation_eV": 0.4, "mean_by_metals_eV": {"In2Zn": "0.42 at 8 sites", "In3": "0.49 at 4 sites", "InGaZn": "0.59 at 13 sites", "In2Zn2": "0.68 at 5 sites", "In3Zn": "0.74 at 13 sites", "InGa2": "0.77 at 6 sites", "In3Ga": "0.86 at 12 sites", "In2Ga": "0.89 at 7 sites", "InGa2Zn": "0.91 at 3 sites", "In2GaZn": "1.13 at 14 sites"}}, "O_on_which_no_minimum_was_kept": {"In3Ga": 1, "In3Zn": 1}, "cell's_gap_eV": {"r²SCAN": 1.25, "HSE06": 2.3, "DD-PBE0": 3.16, "HISS": 3.23, "HSE06, relaxed": 2.42}, "lowest_at_charge_+1": [{"site": "O 144 (In2Zn)", "its_metals_in_the_perfect_film_(and_how_many_O_each_has)": "Zn at 1.92 Å (4 O), In at 2.06 Å (4 O), In at 2.13 Å (6 O)", "hydrogen_is": "a hydroxyl", "hydrogen": [{"nearest_O_Å": 1.04, "next_O_Å": 1.47, "between_those_O_Å": 2.51, "nearest_O's_metals": "Zn at 2.06 Å (5 O), In at 2.22 Å (5 O), In at 2.29 Å (6 O)", "Bader_charge_e": 0.62}], "H's_wavenumbers_cm⁻¹": [2314, 1366, 1193], "film's_change": {"furthest_move": "O by 0.43 Å"}, "atoms_within_3.5_Å_xyz": "H 0.00 0.00 0.00; O 0.17 0.70 0.75; O -0.04 -0.99 -1.09; In 2.34 0.69 0.26; In -1.49 -0.20 2.05; Zn -1.01 2.36 0.40; In -0.24 0.50 -2.56; O 1.49 1.74 -1.63; O -1.81 1.65 -1.44; Zn -1.57 -2.21 -0.89; O -2.57 -1.18 0.42; O -0.21 -1.71 2.64; In 1.64 -2.06 -1.84; O 2.99 -0.53 -1.26; O -2.64 1.43 1.34", "formation_energy_eV": {"r²SCAN": -1.29, "HSE06": -1.09, "DD-PBE0": -0.72, "HISS": -0.66, "HSE06, relaxed": -1.03}}, {"site": "O 111 (In2Zn)", "its_metals_in_the_perfect_film_(and_how_many_O_each_has)": "Zn at 1.96 Å (4 O), In at 2.09 Å (6 O), In at 2.10 Å (6 O)", "hydrogen_is": "a hydroxyl", "hydrogen": [{"nearest_O_Å": 1.039, "next_O_Å": 1.49, "between_those_O_Å": 2.52, "nearest_O's_metals": "Zn at 2.01 Å (4 O), In at 2.17 Å (6 O), In at 2.19 Å (6 O)", "Bader_charge_e": 0.62}], "H's_wavenumbers_cm⁻¹": [2321, 1276, 1194], "film's_change": {"furthest_move": "O by 0.43 Å"}, "atoms_within_3.5_Å_xyz": "H 0.00 0.00 0.00; O -0.04 -0.64 -0.82; O 0.20 1.06 1.02; In -0.19 0.92 -2.31; Zn -1.59 -1.91 -0.59; In 2.29 1.04 0.58; In -1.36 0.18 2.31; O -2.51 -0.82 0.70; In 1.72 -1.71 -1.54; Zn -0.92 2.67 0.66; O -1.77 2.01 -1.18; O 1.53 2.10 -1.36; O 3.02 -0.17 -0.94; O -0.12 -1.36 2.92; O -0.70 -3.32 0.45", "formation_energy_eV": {"r²SCAN": -1.27, "HSE06": -1.07, "DD-PBE0": -0.71, "HISS": -0.68, "HSE06, relaxed": -1.02}}, {"site": "O 160 (InGaZn)", "its_metals_in_the_perfect_film_(and_how_many_O_each_has)": "Ga at 1.82 Å (4 O), Zn at 1.99 Å (4 O), In at 2.08 Å (6 O)", "hydrogen_is": "a hydroxyl", "hydrogen": [{"nearest_O_Å": 0.991, "next_O_Å": 1.82, "between_those_O_Å": 2.79, "nearest_O's_metals": "Ga at 1.93 Å (5 O), In at 2.27 Å (6 O), Zn at 2.32 Å (5 O)", "Bader_charge_e": 0.61}], "H's_wavenumbers_cm⁻¹": [3222, 1184, 936], "film's_change": {"furthest_move": "O by 0.32 Å"}, "atoms_within_3.5_Å_xyz": "H 0.00 0.00 0.00; O -0.39 -0.81 0.41; O 0.24 1.63 -0.77; Ga 1.18 -1.71 1.08; Zn -0.35 -1.87 -1.65; Ga -1.27 1.37 -1.91; In -2.37 -0.09 1.25; O 1.49 -2.06 -1.07; In -0.60 2.55 0.90; O -1.59 -0.42 -2.25; O -2.35 1.54 -0.14; O 2.48 -0.40 1.32; O -1.15 1.22 2.56; O 0.78 -1.47 3.01", "formation_energy_eV": {"r²SCAN": -1.27, "HSE06": -1.1, "DD-PBE0": -0.74, "HISS": -0.72, "HSE06, relaxed": -1.06}}, {"site": "O 136 (InGaZn)", "its_metals_in_the_perfect_film_(and_how_many_O_each_has)": "Ga at 1.88 Å (5 O), Zn at 1.95 Å (5 O), In at 2.06 Å (5 O)", "hydrogen_is": "a hydroxyl", "hydrogen": [{"nearest_O_Å": 0.984, "next_O_Å": 1.92, "between_those_O_Å": 2.83, "nearest_O's_metals": "Ga at 2.02 Å (5 O), Zn at 2.05 Å (5 O), In at 2.21 Å (5 O)", "Bader_charge_e": 0.63}], "H's_wavenumbers_cm⁻¹": [3389, 970, 728], "film's_change": {"furthest_move": "O by 0.21 Å"}, "atoms_within_3.5_Å_xyz": "H 0.00 0.00 0.00; O -0.73 0.64 0.11; O 1.78 -0.48 -0.56; Zn -0.10 2.45 -0.60; Ga -2.42 0.36 -0.96; Ga 2.44 -0.58 1.16; In -1.67 1.48 1.94; O -1.58 -2.05 1.46; O 1.31 -1.38 2.36; O -1.47 1.15 -2.42; O 0.35 -3.08 -0.21; Zn 1.73 -2.26 -1.32; O 0.12 2.71 1.75; Zn -1.55 -2.81 -0.39; Zn 2.60 0.80 -1.75; O -2.74 -1.43 -1.25; O 1.19 2.20 -2.21; O -3.31 0.54 0.84; Ga -0.05 -2.67 2.22", "formation_energy_eV": {"r²SCAN": -1.25, "HSE06": -1.03, "DD-PBE0": -0.67, "HISS": -0.66, "HSE06, relaxed": -0.98}}, {"site": "O 160 (InGaZn)", "its_metals_in_the_perfect_film_(and_how_many_O_each_has)": "Ga at 1.82 Å (4 O), Zn at 1.99 Å (4 O), In at 2.08 Å (6 O)", "hydrogen_is": "a hydroxyl", "hydrogen": [{"nearest_O_Å": 0.976, "next_O_Å": 1.92, "between_those_O_Å": 2.68, "nearest_O's_metals": "Ga at 1.92 Å (5 O), Zn at 2.30 Å (5 O), In at 2.31 Å (6 O)", "Bader_charge_e": 0.6}], "H's_wavenumbers_cm⁻¹": [3553, 1054, 656], "film's_change": {"furthest_move": "Ga by 0.67 Å", "move_over_0.5_Å": "1 Ga", "bonds_broken": "1 Ga–O", "bonds_made": "2 Ga–O"}, "atoms_within_3.5_Å_xyz": "H 0.00 0.00 0.00; O 0.49 0.84 0.04; O -0.32 -1.27 -1.41; Zn 0.86 0.36 -2.18; Ga 2.29 0.47 0.59; In -1.23 2.16 0.85; O -2.60 0.81 -0.07; Ga -0.13 -2.91 -0.63; O -1.32 0.86 2.55; O 2.66 0.13 -1.53; Zn -2.17 1.10 -1.99; O 2.74 -1.39 0.71; O -0.35 -2.99 1.14; O 1.93 0.74 2.52; O -0.42 1.76 -2.73", "formation_energy_eV": {"r²SCAN": -1.23, "HSE06": -1.08, "DD-PBE0": -0.72, "HISS": -0.74, "HSE06, relaxed": -1.03}}], "lowest_H⁻_at_charge_−1,_from_166_starts": [{"hydrogen_is": "H on metal", "hydrogen": [{"nearest_O_Å": 2.564, "its_metals": "Zn at 1.65 Å (4 O), In at 1.97 Å (5 O)", "Bader_charge_e": -0.44}], "H's_wavenumbers_cm⁻¹": [1488, 1066, 552], "film's_change": {"furthest_move": "O by 0.54 Å", "move_over_0.5_Å": "1 O", "bonds_made": "1 Zn–O"}, "atoms_within_3.5_Å_xyz": "H 0.00 0.00 0.00; Zn -0.72 -1.28 0.75; In 0.23 -0.45 -1.91; O 0.95 1.57 -1.78; O -0.94 -2.16 -1.12; Ga 0.28 2.62 -0.40; O -2.16 -0.01 1.67; O -1.55 2.32 -0.41; O 1.76 -1.87 -1.38; O 0.81 -2.34 1.78; O 2.89 -0.36 1.15; O 1.32 2.61 1.12; Zn 2.42 1.30 1.84", "formation_energy_eV": {"r²SCAN": 0.84, "HSE06": 0.74, "DD-PBE0": 0.37, "HISS": 0.38, "HSE06, relaxed": 0.67}}, {"hydrogen_is": "H on metal", "hydrogen": [{"nearest_O_Å": 2.671, "its_metals": "Zn at 1.64 Å (3 O), In at 1.83 Å (5 O)", "Bader_charge_e": -0.43}], "H's_wavenumbers_cm⁻¹": [1791, 795, 538], "film's_change": {"furthest_move": "O by 1.81 Å", "move_over_0.5_Å": "5 O", "bonds_broken": "1 In–O and 1 Zn–O", "bonds_made": "3 In–O and 1 Zn–O"}, "atoms_within_3.5_Å_xyz": "H 0.00 0.00 0.00; Zn 0.65 1.39 0.60; In -0.96 -1.44 0.59; O 2.40 0.62 1.00; O -2.79 -0.41 -0.18; O -0.89 -2.35 -1.45; O 0.82 -2.64 1.05; O 1.06 2.64 -0.80; O -1.50 -0.83 2.58; O 0.05 2.09 2.29; O -1.71 2.69 -0.01; O 2.59 0.19 -1.89; In 2.42 -1.42 1.60; In -2.18 -0.95 -2.40; O -0.27 -0.05 -3.38; Ga -3.14 1.48 -0.31", "formation_energy_eV": {"r²SCAN": 0.96, "HSE06": 0.85, "DD-PBE0": 0.47, "HISS": 0.45, "HSE06, relaxed": 0.78}}], "level_(+1/−1)_with_H⁻_alone_at_−1,_from_the_conduction_edge_eV": {"r²SCAN": 1.06, "HSE06": 0.92, "DD-PBE0": 0.55, "HISS": 0.56, "HSE06, relaxed": 0.86}, "methods_agree_on_its_sign": true, "lowest_hydroxyls_beside_two_trapped_electrons_at_charge_−1,_from_380_starts": [{"hydrogen_is": "a hydroxyl", "hydrogen": [{"nearest_O_Å": 0.99, "next_O_Å": 1.72, "between_those_O_Å": 2.68, "nearest_O's_metals": "Zn at 2.09 Å (4 O), In at 2.32 Å (6 O), In at 2.33 Å (5 O)", "Bader_charge_e": 0.6}], "trapped_electrons": {"of_the_highest_filled_level": "In with 4 O has 20% (and gains 0.57 e), In with 5 O has 18% (and gains 0.42 e)", "closest_of_those_metals": "In–In at 2.82 Å, against 3.39 in the perfect film"}, "H's_wavenumbers_cm⁻¹": [3215, 1085, 955], "film's_change": {"furthest_move": "O by 1.45 Å", "move_over_0.5_Å": "1 O", "bonds_broken": "1 In–O"}, "atoms_within_3.5_Å_xyz": "H 0.00 0.00 0.00; O 0.90 0.30 -0.28; O -1.51 -0.81 0.10; Zn 1.75 0.57 1.62; In -0.49 -2.38 -0.83; In 0.46 1.38 -2.28; O -1.33 2.01 -1.47; O 1.09 -2.60 0.58; O 0.54 -0.32 2.82; In 2.51 -1.37 -0.49; In -2.77 0.76 -0.51; Zn -1.35 0.05 2.62; O -2.42 1.39 1.62; O 1.05 -2.24 -2.25", "formation_energy_eV": {"r²SCAN": 0.03, "HSE06": -0.23, "DD-PBE0": -0.6, "HISS": -0.58, "HSE06, relaxed": -0.26}}], "that_level_with_the_lower_of_H⁻_and_a_hydroxyl_beside_two_trapped_electrons_eV": {"r²SCAN": 0.66, "HSE06": 0.44, "DD-PBE0": 0.07, "HISS": 0.08, "HSE06, relaxed": 0.4}, "methods_agree_on_that_one's_sign": true, "notes": ["The defect was undone at 36 minima of charge +1, and the film gained under 0.05 eV at each."], "run_times": ["rough r²SCAN relaxations of a search, in our DFT code, 180 runs (171 to 172 atoms): 75 to 2,623 s each on 4 vCPUs (AMD EPYC, Intel Xeon).", "r²SCAN single points at the search's sites, with the search for lower states, in our DFT code, 5 runs (172 atoms): 12 to 91 s each on one H200.", "r²SCAN relaxation and single point, in our DFT code, 9 runs (172 atoms): 13 to 18 s each on one H200.", "single points in HSE06, DD-PBE0, HISS, with the search for lower states, in our DFT code, 16 runs (172 atoms): 38 to 58 s each on one H200.", "HSE06 relaxation and single point, in our DFT code, 10 runs (171 to 172 atoms): 21 to 26 s each on one H200.", "r²SCAN relaxation and single point, in our DFT code, 2 runs (171 to 172 atoms): 240 to 267 s each on 8 vCPUs (AMD EPYC).", "single points in HSE06, DD-PBE0, HISS, with the search for lower states, in our DFT code, 2 runs (171 to 172 atoms): 49 to 70 s each on one H100.", "rough r²SCAN relaxations of a search, in our DFT code (171 atoms): 37 s on 8 vCPUs (AMD EPYC).", "single points in r²SCAN, HSE06, DD-PBE0, HISS, with the search for lower states, in our DFT code (171 atoms): 126 s on one H200.", "single points in HSE06, with the search for lower states, in our DFT code (171 atoms): 46 s on one H200.", "the whole cell's rough r²SCAN force constants, by finite differences, in our DFT code, 13 runs (172 atoms): 124 to 170 s each on one H200.", "r²SCAN saddle search and single point, in our DFT code, 7 runs (172 atoms): 14 to 24 s each on one H200.", "HSE06 saddle search and single point, in our DFT code, 7 runs (172 atoms): 29 to 47 s each on one H200.", "the whole cell's rough r²SCAN force constants, by finite differences, in our DFT code (172 atoms): 151 s on one H100.", "the molecule H₂ in each method, in our DFT code (2 atoms): 179 s on 8 vCPUs (AMD EPYC).", "r²SCAN force constants by finite differences, in our DFT code, 9 runs (172 atoms): 11 to 19 s each on one H200.", "HSE06 relaxation and single point, in our DFT code (172 atoms): 29 s on one H100.", "r²SCAN force constants by finite differences, in our DFT code (172 atoms): 1,240 s on 8 vCPUs (Intel Xeon)."]}